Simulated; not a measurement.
{"formula": "Li4MgPt2Zn", "space_group": "P-4m2", "property": "relaxed structure and formation energy", "method": {"name": "r²SCAN", "program": "our DFT code", "known_error": "On alloys and other crystals with few anions or none in our tests, it missed measured formation enthalpies by 0.05 eV per atom and volumes by 1.5% on average. Its competing phases and elements may have used any of our builds. Put on one zero, their energies agreed within 0.13 meV per atom in nine of ten, but about one magnetic run in fifty ended in another state."}, "notes": ["A learned potential took the relaxation's first steps, and DFT finished it. No distortion of lower symmetry was looked for, except any that an order of spins or orbitals brings, so the crystal may be unstable against one.", "The values with spin–orbit coupling rest on a further run, with no atom moved. All the others leave it out. In our tests on six compounds, our DFT code and VASP differed by 0.01 eV per atom on average in the coupling's effect on the formation energy.", "The hull is built from a list of measured and predicted phases of these elements, in the same method. Most of those were relaxed by a learned potential and then loosely by DFT, which in a few left the potential's cell as it was.", "In our tests the cohesive energies of 22 transition metals missed by 0.4 eV per atom on average, and a compound carries its elements' errors in proportion.", "The states at the Fermi level are averaged over about 0.1 eV.", "A label such as Li1 counts that element's sites, in the structure's order.", "The formation energy is relative to bcc Li, hcp Mg, fcc Pt and hcp Zn.", "Our list of phases has no other structure of this formula, so none was compared."], "structure": {"cell": {"a": 4.282, "c": 6.262}, "sites": [["Li", "1a", 0, 0, 0], ["Li", "1c", 0.5, 0.5, 0.5], ["Li", "2g", 0, 0.5, 0.2706], ["Mg", "1b", 0.5, 0.5, 0], ["Pt", "2g", 0, 0.5, 0.7377], ["Zn", "1d", 0, 0, 0.5]], "relaxed_in": "r²SCAN", "before_relaxation": {"source": "a calculated one from the Open Quantum Materials Database", "space_group": "P-4m2", "cell": {"a": 4.327, "c": 6.172}, "sites": [["Li", "1a", 0, 0, 0], ["Li", "1c", 0.5, 0.5, 0.5], ["Li", "2g", 0, 0.5, 0.2676], ["Mg", "1b", 0.5, 0.5, 0], ["Pt", "2g", 0, 0.5, 0.7411], ["Zn", "1d", 0, 0, 0.5]]}}, "values": {"formation_energy_eV_per_atom": -0.555, "energy_above_hull_meV_per_atom": 5, "cohesive_energy_eV_per_atom": 3.16, "band_gap_eV": 0.0, "states_at_fermi_level_per_eV_per_atom": 0.27, "unenhanced_sommerfeld_coefficient_mJ_per_K2_per_mol_of_atoms": 0.63, "density_g_per_cm3": 7.34, "volume_Å3_per_atom": 14.35, "magnetic_order": "none", "formation_energy_with_spin_orbit_eV_per_atom": -0.532, "band_gap_with_spin_orbit_eV": 0.0, "states_at_fermi_level_with_spin_orbit_per_eV_per_atom": 0.27, "dimensions_of_bonding": 3, "is_polar": false, "nearest_neighbours_Å": {"Li–Li": 2.58, "Li–Zn": 2.58, "Li–Pt": 2.61, "Mg–Pt": 2.7}, "neighbours": {"Li1": "4 Pt at 2.70 Å, 4 Li at 2.73 Å, 4 Mg at 3.03 Å and 2 Zn at 3.13 Å", "Li2": "4 Li at 2.58 Å, 4 Pt at 2.61 Å, 4 Zn at 3.03 Å and 2 Mg at 3.13 Å", "Li3": "4 Li (2 at 2.58 and 2 at 2.73 Å), 2 Zn at 2.58 Å, 2 Mg at 2.73 Å and 5 Pt (1 at 2.92 and 4 at 3.03 Å)", "Mg": "4 Pt at 2.70 Å and 10 Li (4 at 2.73, 4 at 3.03 and 2 at 3.13 Å)", "Pt": "9 Li at 2.61 to 3.03 Å, 2 Zn at 2.61 Å and 2 Mg at 2.70 Å", "Zn": "10 Li (4 at 2.58, 4 at 3.03 and 2 at 3.13 Å) and 4 Pt at 2.61 Å"}, "lowest_mixture_of_other_formulas": [{"formula": "Li2PtZn", "space_group": "F-43m", "share_of_atoms": 0.5, "formation_energy_eV_per_atom": -0.567, "structure_is_from": "OQMD"}, {"formula": "Li2MgPt", "space_group": "P-43m", "share_of_atoms": 0.5, "formation_energy_eV_per_atom": -0.551, "structure_is_by_analogy": true}], "energy_above_that_mixture_meV_per_atom": 5}, "notes_on_the_results": {"notes": ["No lower state came from starting with parallel spins."]}, "run_times": {"relaxation_and_ground_state": ["The learned potential PET-MAD, first guess at the structure, which DFT may not use (8 atoms): 14 s on 4 vCPUs (AMD EPYC).", "Our DFT code, r²SCAN single point, 5 runs (8 atoms): from 7 s (256 k-points, light settings) to 18 s (720 k-points) on 4 vCPUs (Intel Xeon), summing to 66 s.", "Our DFT code, r²SCAN relaxation (8 atoms, 288 k-points, 5 steps): 21 s on 4 vCPUs (Intel Xeon).", "Our DFT code, r²SCAN relaxation (8 atoms, 720 k-points, 5 steps): 8 s on 16 vCPUs (AMD EPYC).", "Our DFT code, r²SCAN single point with band energies (8 atoms, 392 k-points, bands at 186 k-points): 15 s on 4 vCPUs (Intel Xeon).", "Our DFT code, r²SCAN single point with density of states (8 atoms, 245 k-points, 1,960-point k-mesh for the density of states): 20 s on 4 vCPUs (Intel Xeon).", "Our DFT code, r²SCAN+SOC single point with density of states (8 atoms, 245 k-points, 1,960-point k-mesh for the density of states): 23 s on 16 vCPUs (Intel Xeon).", "Together these used 17 vCPU-minutes."]}}